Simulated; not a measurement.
{"material": "amorphous Zr₄₆Hf₃₁Ta₂₃ oxide", "nominal_atomic_percent": {"Hf": 9.95, "O": 67.9, "Ta": 7.38, "Zr": 14.77}, "how_its_cells_were_made": "The learned potential PET-MAD-S 1.6 cooled 6 melts of about 102 atoms (starting temperature 4000 to 4500 K) at 89 to 98 K/ps, with its pressure corrected to DFT's, to 45% of their starting temperature, and then to 300 K in a few ps. VASP, in r²SCAN+rVV10 without spin, then relaxed each glass's atoms and volume at 0 K. Springs kept the hot anions from pairing. So fast a quench leaves more disorder than a real glass has, and the composition may really crystallise or unmix.", "cell": "Number 4 of 6. One cell's values scatter about the glass's.", "atoms_in_the_cell": {"Hf": 10, "O": 70, "Ta": 8, "Zr": 15}, "structure": {"method": "A learned potential's quench, last relaxed in r²SCAN+rVV10 by our DFT code.", "cubic_cell_side_angstrom": 10.835, "positions_angstrom": {"Hf": [[3.52, 6.77, 8.89], [10.77, 1.32, 2.63], [4.3, 2.59, 6.48], [0.81, 6.57, 0.07], [0.06, 10.26, 6.0], [5.83, 1.49, 2.95], [1.12, 4.22, 8.32], [4.48, 6.89, 5.96], [1.32, 3.55, 4.62], [2.18, 6.72, 3.56]], "O": [[1.02, 2.62, 1.39], [1.94, 9.99, 5.29], [1.48, 4.62, 10.58], [6.64, 10.25, 2.65], [8.2, 1.89, 7.36], [0.46, 8.51, 7.25], [4.56, 5.56, 7.67], [4.87, 8.9, 5.39], [9.2, 1.83, 10.15], [2.94, 7.08, 10.8], [10.31, 2.81, 4.02], [4.4, 5.02, 1.86], [4.33, 6.79, 3.86], [6.4, 6.68, 2.32], [7.61, 5.54, 4.12], [4.41, 0.09, 3.7], [10.01, 4.37, 8.98], [6.34, 10.42, 10.38], [9.74, 5.23, 3.2], [3.8, 0.0, 9.1], [3.13, 3.45, 5.24], [8.27, 7.93, 8.36], [6.68, 3.63, 2.8], [1.3, 10.53, 2.2], [4.29, 5.07, 10.08], [5.56, 2.3, 4.81], [1.75, 1.63, 3.87], [7.3, 8.22, 4.31], [6.02, 3.52, 7.13], [9.51, 10.32, 7.58], [2.83, 3.11, 7.97], [10.25, 0.13, 4.24], [10.25, 7.11, 9.55], [5.29, 7.69, 9.6], [5.5, 2.57, 9.5], [8.11, 3.42, 5.33], [9.86, 5.37, 0.5], [9.14, 6.41, 6.04], [8.74, 9.78, 10.1], [7.42, 7.41, 10.82], [5.61, 0.91, 6.78], [3.66, 10.58, 1.03], [7.79, 1.49, 3.82], [6.48, 7.01, 6.46], [6.49, 1.58, 1.03], [4.66, 8.24, 1.44], [0.7, 2.42, 9.24], [6.78, 4.95, 10.57], [0.31, 6.99, 4.41], [0.65, 4.53, 6.36], [7.48, 5.15, 8.25], [2.94, 8.76, 3.18], [0.32, 1.39, 6.63], [9.24, 8.21, 2.67], [7.6, 10.56, 5.55], [3.1, 0.88, 6.91], [9.31, 0.08, 1.87], [3.66, 8.18, 7.51], [6.3, 9.45, 7.81], [0.89, 10.83, 8.88], [3.0, 2.11, 10.38], [1.96, 4.73, 3.1], [9.48, 8.81, 5.25], [5.39, 5.06, 5.19], [4.19, 2.28, 1.84], [1.05, 8.72, 10.52], [9.22, 2.78, 1.76], [2.41, 6.6, 5.62], [1.24, 7.25, 1.87], [1.61, 6.18, 8.37]], "Ta": [[2.33, 1.25, 8.72], [6.96, 8.81, 9.55], [8.62, 3.7, 3.44], [5.76, 4.3, 9.02], [5.7, 5.25, 3.3], [2.52, 10.7, 3.67], [7.19, 1.6, 5.81], [9.14, 6.95, 4.0]], "Zr": [[9.9, 1.4, 8.18], [8.09, 0.58, 0.4], [2.61, 8.92, 1.07], [8.57, 5.97, 9.77], [0.47, 6.69, 6.42], [7.24, 5.1, 6.24], [4.43, 10.08, 7.09], [5.35, 8.77, 3.3], [5.39, 6.53, 0.53], [8.51, 9.98, 3.62], [10.46, 9.09, 9.1], [10.41, 3.43, 0.11], [2.89, 3.58, 1.11], [7.71, 8.61, 6.43], [4.74, 1.01, 10.8]]}}, "density": {"method": "The volume that VASP's r²SCAN+rVV10 gave after the learned potential's quench.", "known_error": "It was 4% from the measured density (root mean square) in 45 oxide glasses and dense films.", "g_per_cm3": 7.47}, "thermal_conductivity": {"method": "Calculated by the harmonic theory of Allen and Feldman, in r²SCAN+rVV10 without spin, by our plane-wave PAW DFT code. That relaxed the cell's atoms again at its volume, to 0.003 eV/Å, and found its force constants by perturbation theory, at 500 eV and Γ. They were interpolated to 4×4×4 wavevectors, with the long-ranged forces of the Born charges. A mode's diffusivity sums its couplings to the others by the heat flux, and we gave that sum's delta function a Gaussian's standard deviation of 1.1 meV, which is four spacings of the lower half of the modes. The modes have Bose–Einstein statistics, and the structure is frozen at every temperature. Anharmonicity, the long free paths of sound waves, any electrons' heat and a film's interfaces are left out.", "known_error": "It usually reads low, and it failed its check on films. For about 55 bulk oxide glasses at room temperature, it gave a median 0.8 of the measured value, and 0.65 to 1.1 for eight in ten. About a quarter of those were measured as diffusivities, which we multiplied by our own heat capacities. For 19 oxide and nitride films the median was 0.8 too, but that range was 0.5 to 1.6, and it predicted the changes between one laboratory's films no better than assuming none. In–Zn and In–Ga–Zn oxides read 0.45 to 0.75, and no oxide of Hf or Zr could be checked. Other temperatures are nearly unchecked, and the cold values can be much lower still, as Si₃N₄'s was at 100 K.", "at_300_k_w_per_m_k": 0.872, "along_x_y_and_z_at_300_k_w_per_m_k": [0.86, 0.921, 0.834], "by_temperature_w_per_m_k": {"100 K": 0.414, "150 K": 0.583, "200 K": 0.711, "250 K": 0.805, "300 K": 0.872, "400 K": 0.956, "500 K": 1.0, "600 K": 1.03}}, "dielectric_response": {"method": "Perturbation theory in r²SCAN+rVV10 by our DFT code, on a shifted 2×2×2 mesh, with the ions' part from the harmonic modes at Γ. One soft mode can dominate that part in a cell.", "known_error": "These weren't themselves checked against measurements. In 356 oxide cells both constants were a median 2% above those of a method in VASP, whose static constant erred by about 25% against measured oxides. That one was 1.6 to 1.8 times too high for five of nine films with much La or Zr, and only 0.4 to 0.6 of the four highest measured constants, those of Nb₂O₅, SrTa₂O₆, LaLuO₃ and a bismuth borate.", "electronic_dielectric_constant": 4.62, "static_dielectric_constant": 21.4, "mean_born_charges_e": {"Hf": 5.11, "O": -2.52, "Ta": 5.74, "Zr": 5.28}}, "run_times": ["r²SCAN+rVV10 relaxation, perturbation theory with a field and Allen–Feldman sums in our DFT code (103 atoms): 655 s on 16 vCPUs (AMD EPYC)."]}